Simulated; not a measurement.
{"formula": "CuC10N2H6I4Cl2", "space_group": "P-1", "property": "band gap and magnetic moments under pressure", "method": {"name": "r²SCAN+rVV10, from cells of slightly less and more volume with the shape and atoms relaxed, at 0 K", "program": "dft", "known_error": "In our tests of r²SCAN on nine mostly stiff crystals without moments, the gap's dE/d ln V was on average 1.0 eV from the measured one and its dE/dP 7 meV per GPa, though a soft crystal's error per GPa can be many times that, and those tests say nothing of a magnet's slopes."}, "notes": ["Its molecules, chains or layers are only weakly bound to one another, so the modulus, and any slope per GPa, is rough.", "The slopes leave out spin–orbit coupling, which can change them.", "The remaining notes are on the crystal's structure and ground state.", "Without a U, the gap in r²SCAN+rVV10 of a compound with moments on an open d shell can be several times too narrow.", "r²SCAN+rVV10 can choose the wrong magnetic order, or give one to a crystal that really has none."], "caution": "Some of these results are doubtful; see the notes after them.", "structure": {"cell": {"a": 6.587, "b": 8.393, "c": 8.775, "alpha": 70.28, "beta": 72.81, "gamma": 88.94}, "sites": [["Cu", "1a", 0, 0, 0], ["C", "2i", 0.065, 0.3949, 0.1807], ["C", "2i", 0.1015, 0.2761, 0.0999], ["C", "2i", 0.1382, 0.6056, 0.7125], ["C", "2i", 0.2513, 0.8346, 0.7817], ["C", "2i", 0.2983, 0.7231, 0.693], ["N", "2i", 0.0539, 0.8345, 0.8825], ["H", "2i", 0.1687, 0.5148, 0.647], ["H", "2i", 0.1923, 0.4858, 0.1621], ["H", "2i", 0.3708, 0.9269, 0.7727], ["I", "2i", 0.407, 0.257, 0.9483], ["I", "2i", 0.3918, 0.2589, 0.4691], ["Cl", "2i", 0.0849, 0.811, 0.2268]], "relaxed_in": "r²SCAN+rVV10", "starting_structure": "a measured one from the Crystallography Open Database"}, "values": {"gap_slope_with_pressure_meV_per_GPa": 2.8, "gap_slope_with_log_volume_eV": -0.03, "least_direct_gap_slope_with_log_volume_eV": 1.78, "log_moment_slope_with_log_volume": null, "hydrostatic_bulk_modulus_GPa": 9.9}, "ground_state": {"method": "r²SCAN+rVV10", "program": "dft", "energy_above_hull_meV_per_atom": 318, "band_gap_eV": 1.32, "band_gap_with_spin_orbit_eV": 1.31, "magnetic_order": "ferromagnetic", "kind_of_order_is_decided_in_this_method": false}, "notes_on_the_results": {"notes": ["With 2% less and more volume (steps of 0.02 in ln V), and the shape and atoms relaxed, in the same magnetic order, the pressure changes by +0.22 and −0.18 GPa, which is a bulk modulus of 9.9 GPa. Each 1% of volume changes a by 0.18%, b by 0.24% and c by 0.66%, and the angles too.", "The r²SCAN+rVV10 gap changes by +1 meV when squeezed and by 0 meV when stretched, so dE/d ln V is −0.03 eV and dE/dP is 2.8 meV per GPa.", "The least direct gap changes by −36 meV when squeezed and by +35 meV when stretched, so its dE/d ln V is 1.78 eV and its dE/dP is −179.8 meV per GPa.", "The moments are too weak for a slope, at 0.048 μB per atom. From the squeezed cell to the stretched one, the integral of the spin density's size is 0.048, 0.048 and 0.048 μB per atom.", "A slope of under 1 eV in the volume is within the method's error, so even its sign is unsure.", "The remaining notes are on the crystal's structure and ground state.", "The magnetic order is undecided, since the lowest states are too close to rank with confidence.", "The gap depends on the order: in r²SCAN+rVV10 and on the same k-points, another state, with opposed spins and no net moment, has a gap that is 0.08 eV wider."]}, "run_times": {"this_property": ["r²SCAN+rVV10 relaxation in a fixed cell, 11 runs (25 atoms, 96 k-points, spin-polarised): from 75 s (1 step) to 3.5 min (7 steps) on 16 vCPUs, summing to 22 min.", "r²SCAN+rVV10 single point with band energies, 3 runs (25 atoms, 96 k-points, bands at 56 k-points, spin-polarised): 36 to 54 s each on 16 vCPUs, summing to 2.2 min.", "Together these used 6.5 vCPU-hours."]}}